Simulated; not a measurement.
{"material": "ZnO with Cd on 50% of the cation sites, stress-free", "series": ["ZnO with 24 X on cation sites, in a cell of 48 formula units, stress-free: the element X changes", "ZnO with n Cd on cation sites, in a cell of 48 formula units, stress-free: the number n changes"], "method": "Plane-wave PAW DFT in our DFT code, with static nuclei, in a neutral periodic cell of 48 formula units, Zn24Cd24O48. Structures were searched with the learned potential PET-MAD, which also proposed the steps, and relaxed on r²SCAN+rVV10's forces at the k-point (¼, ¼, ¼). Values in r²SCAN, PBEsol and LDA are each relaxed again in that functional, on its own lattice, and HSE06's are single points on the r²SCAN+rVV10 structures. Energies, gaps and charges are taken on four k-points that include Γ, after a search for lower electronic states, which also tries spin in the main method, and in the others if the gap is narrow. A gap is between the last filled and the first empty level there, a defect's included. The smooth cutoff is centred at 570 eV, or 510 eV in HSE06. The cell's size and c/a are free, and it keeps its hexagonal shape. The cations are in one fixed quasi-random arrangement. VASP 6.6.1 repeated the r²SCAN+rVV10 points at (¼, ¼, ¼) and 600 eV. Coordinations are Hoppe's effective ones, with their weighted bond lengths. The dopants' and vacancies' sites aren't searched again in the reversed state, so it can differ in energy. Uniform reversal is a climbing elastic band on which the columns of atoms along c are held in step. The atoms are otherwise free. A barrier is its top over the starting state. That top wasn't tested for a second unstable direction, so a lower way may lie beside it. The polarisation is half the charge that a reversal moves along c, by Berry phases. Those phases, and the images' and the reversed state's energies, are at (¼, ¼, ¼). The steepest slope is the field along c at which the band's own path would run downhill throughout. Nothing is relaxed in a field, so it only estimates the intrinsic coercive field. Real films switch by nuclei and moving walls, at lower fields. The free path holds no atoms, and its barrier depends on the cell's size. It was searched with PET-MAD, on which its way between the saddles rests. The other methods have only the saddle that is highest in the main one.", "known_errors": ["The checks against measurements give mean differences, for r²SCAN+rVV10 unless another method is named. Our marks were set beforehand. A value's is in brackets, and changes between compositions or stresses have to be within 50% of their size, with 80% going the right way.", "The polarisation, against the remanent one of AlScN, AlBN, AlYN, AlGdN, GaScN and ZnMgO films: 7% off on 15 values (mark 10%); the changes are 37% off; 6 of 6 go the right way. This met our marks.", "The steepest slope of a uniform reversal's energy against its polarisation, in stress-free cells, against alloy films' coercive fields: 4.0 times as large on 9 values (mark 50%). This missed our marks. In clamped AlScN it's 6 times. Films switch by nuclei and moving walls.", "That slope's relative changes, against those of coercive fields: the changes are 39% off; 12 of 14 go the right way. This met our marks.", "Barriers have no measured values. Other dopants weren't checked, nor the effects of vacancies.", "VASP's r²SCAN+rVV10 differs by 1% on 6 barriers (of 228 meV per formula unit on average).", "In undoped crystals, on 24 barriers (of 409 meV per formula unit on average), the differences from the RPA are 3% for r²SCAN+rVV10, 4% for r²SCAN, 8% for PBEsol, 4% for LDA and 2% for HSE06.", "The free path is searched twice, the second time harder, and the lower sound one is kept. ", "Our DFT code warns that the Berry phases' mesh is coarse, but 2×2×4 k-points changed 7 polarisations by 0.2% at most.", "Another quasi-random arrangement of the dopants changed 12 uniform barriers by 4% on average, and 19 meV per formula unit at most."], "starting_state": {"r²SCAN+rVV10": {"a_A": 3.419, "c_A": 5.404, "c_over_a": 1.581, "mean_u": 0.3861, "least_and_most_buckling_of_a_column_A": [0.48, 0.75], "volume_per_cation_site_A3": 27.35, "by_element": {"Zn": {"coordination": 4.0, "bond_A": 1.977, "bader_charge_e": 1.29}, "Cd": {"coordination": 4.0, "bond_A": 2.182, "bader_charge_e": 1.21}, "O": {"coordination": 3.7, "bond_A": 2.053, "bader_charge_e": -1.25}}}, "gap_eV": {"r²SCAN+rVV10": 0.45, "HSE06": 1.6}}, "uniform_reversal": {"by the layered hexagonal structure": {"motion": "Each buckled layer flattens, and buckles the other way.", "barrier_meV_per_formula_unit": {"r²SCAN+rVV10": 56.1, "r²SCAN": 68.1, "PBEsol": 72.9, "LDA": 71.5, "HSE06": 86.8, "r²SCAN+rVV10 in VASP": 57.3}, "polarisation_uC_per_cm2": {"r²SCAN+rVV10": 72.5, "r²SCAN": 72.5}, "no_polarisation": {"PBEsol": "The gap falls under 0.15 eV on this route.", "LDA": "The gap falls under 0.15 eV on this route."}, "steepest_slope_as_a_field_there_and_back_MV_per_cm": {"r²SCAN+rVV10": [10.0, 9.8], "r²SCAN": [11.5, 11.1]}, "reversed_state's_energy_meV_per_formula_unit": {"r²SCAN+rVV10": 0.5, "r²SCAN": 0.5, "PBEsol": 0.4, "LDA": 0.4}, "r²SCAN+rVV10": {"anions'_mean_travel_against_the_cations_A": 1.23, "effective_charge_of_an_anion_over_that_travel_e": -2.01, "images": {"charge_switched_uC_per_cm2": [0.0, 5.7, 13.4, 23.8, 38.2, 58.8, 78.9, 94.2, 110.4, 122.8, 132.0, 139.3, 145.0], "energy_meV_per_formula_unit": [0.0, 4.3, 16.1, 33.3, 49.9, 56.8, 56.2, 55.1, 46.1, 31.0, 16.0, 4.8, 0.5], "largest_force_left_eV_per_A": 0.04}}, "top": {"r²SCAN+rVV10": {"a_A": 3.608, "c_A": 4.666, "c_over_a": 1.293, "mean_u": 0.4815, "least_and_most_buckling_of_a_column_A": [0.07, 0.1], "volume_per_cation_site_A3": 26.31, "by_element": {"Zn": {"coordination": 4.1, "bond_A": 2.027, "bader_charge_e": 1.3}, "Cd": {"coordination": 4.7, "bond_A": 2.231, "bader_charge_e": 1.23}, "O": {"coordination": 4.1, "bond_A": 2.112, "bader_charge_e": -1.26}}}, "gap_eV": {"r²SCAN+rVV10": 0.61, "HSE06": 1.71}}}}, "lowest_free_path_found": {"search": "PET-MAD relaxed 10 paths, towards 1 reversed state. The one that was kept, by its r²SCAN+rVV10 top, began as the route by the layered hexagonal structure, taken by single columns. It has 19 high summits in PET-MAD, of which r²SCAN+rVV10 refined 2.", "barrier_meV_per_formula_unit": {"r²SCAN+rVV10": 51.0, "r²SCAN": 47.7, "PBEsol": 46.1, "LDA": 51.8, "HSE06": 46.7, "r²SCAN+rVV10 in VASP": 51.4}, "r²SCAN+rVV10": {"barrier_eV_per_cell": 2.45, "barrier_over_the_lowest_uniform_one": 0.91, "columns_at_the_top": {"under a fifth of the way": 9, "on their way": 1, "over four fifths of the way": 14}}, "top": {"r²SCAN+rVV10": {"a_A": 3.47, "c_A": 5.304, "c_over_a": 1.528, "mean_u": 0.5161, "least_and_most_buckling_of_a_column_A": [-0.69, 0.67], "volume_per_cation_site_A3": 27.66, "by_element": {"Zn": {"coordination": 3.9, "bond_A": 1.976, "bader_charge_e": 1.29}, "Cd": {"coordination": 4.0, "bond_A": 2.189, "bader_charge_e": 1.21}, "O": {"coordination": 3.7, "bond_A": 2.053, "bader_charge_e": -1.25}}}, "gap_eV": {"r²SCAN+rVV10": 0.5, "HSE06": 1.65}}}, "changes": {"from": "ZnO, stress-free", "the barrier to uniform reversal by the layered hexagonal structure, in meV per formula unit": {"r²SCAN+rVV10": -51.5, "r²SCAN": -50.7, "PBEsol": -48.8, "LDA": -52.9, "HSE06": -44.4, "methods_agree_on_the_sign": "yes"}, "the barrier on the lowest free path found, in meV per formula unit": {"r²SCAN+rVV10": -15.9, "r²SCAN": -14.2, "PBEsol": -13.7, "LDA": -15.4, "HSE06": -9.0, "methods_agree_on_the_sign": "yes"}, "the polarisation that reverses by the layered hexagonal structure, in μC/cm²": {"r²SCAN+rVV10": -12.9, "r²SCAN": -12.4, "methods_agree_on_the_sign": "yes among these, but there is no value in PBEsol and LDA"}}, "r²SCAN+rVV10_structure_at_the_top_by_the_layered_hexagonal_structure": {"cell_A": [[10.825, 0.0, 0.0], [0.0, 12.499, 0.0], [0.0, 0.0, 9.332]], "fractional_positions": {"Zn": "0.9959 0.0126 0.9786; 0.1583 0.2418 0.9730; 0.9903 0.0087 0.4761; 0.1571 0.2489 0.4790; 0.9915 0.1749 0.7229; 0.1512 0.4098 0.7253; 0.9952 0.6676 0.2348; 0.9903 0.4951 0.4826; 0.9931 0.6560 0.7176; 0.3382 0.1745 0.2351; 0.5030 0.4114 0.2336; 0.5109 0.2491 0.4804; 0.5085 0.9237 0.2337; 0.5113 0.9192 0.7198; 0.8363 0.2515 0.9686; 0.6769 0.0037 0.4815; 0.8323 0.2510 0.4793; 0.6763 0.1670 0.7235; 0.8307 0.4133 0.7220; 0.6686 0.4947 0.9730; 0.8349 0.9118 0.2378; 0.6740 0.4971 0.4784; 0.8342 0.7461 0.4812; 0.6749 0.6613 0.7258", "Cd": "0.9987 0.1665 0.2264; 0.1600 0.4108 0.2246; 0.9908 0.4927 0.9710; 0.1573 0.7574 0.9757; 0.1680 0.9262 0.2276; 0.1540 0.7528 0.4761; 0.1617 0.9243 0.7256; 0.3386 0.0065 0.9767; 0.5040 0.2505 0.9726; 0.3400 0.0100 0.4766; 0.3302 0.1740 0.7192; 0.5066 0.4181 0.7194; 0.3278 0.4894 0.9756; 0.5057 0.7486 0.9741; 0.3328 0.6648 0.2279; 0.3287 0.4852 0.4761; 0.5116 0.7521 0.4776; 0.3324 0.6656 0.7236; 0.6775 0.0009 0.9731; 0.6653 0.1611 0.2252; 0.8287 0.4210 0.2271; 0.8346 0.7511 0.9751; 0.6696 0.6668 0.2246; 0.8371 0.9139 0.7196", "O": "0.9837 0.9955 0.2256; 0.1779 0.2382 0.2205; 0.9929 0.1709 0.4726; 0.1432 0.4075 0.4698; 0.9956 0.0201 0.7072; 0.1486 0.2530 0.7103; 0.9960 0.1698 0.9593; 0.1575 0.3968 0.9615; 0.9975 0.5142 0.2243; 0.1513 0.7471 0.2213; 0.9844 0.6540 0.4786; 0.1532 0.9324 0.4666; 0.9942 0.4933 0.7119; 0.1478 0.7466 0.7155; 0.9981 0.6602 0.9515; 0.1527 0.9344 0.9717; 0.3551 0.0128 0.2223; 0.4932 0.2541 0.2269; 0.3333 0.1901 0.4689; 0.5183 0.4096 0.4677; 0.3491 0.9936 0.7161; 0.5174 0.2421 0.7065; 0.3209 0.1794 0.9669; 0.5121 0.4228 0.9664; 0.3445 0.4883 0.2209; 0.4998 0.7676 0.2189; 0.3336 0.6646 0.4713; 0.5186 0.9271 0.4730; 0.3135 0.4853 0.7160; 0.5207 0.7542 0.7183; 0.3290 0.6650 0.9656; 0.5063 0.9191 0.9581; 0.6740 0.9856 0.2263; 0.8311 0.2525 0.2097; 0.6743 0.1663 0.4721; 0.8314 0.4108 0.4769; 0.6638 0.0085 0.7094; 0.8321 0.2527 0.7165; 0.6818 0.1727 0.9570; 0.8168 0.4069 0.9535; 0.6511 0.4954 0.2193; 0.8460 0.7550 0.2293; 0.6826 0.6556 0.4695; 0.8346 0.9134 0.4697; 0.6818 0.5053 0.7103; 0.8334 0.7382 0.7084; 0.6721 0.6497 0.9616; 0.8536 0.9219 0.9697"}}, "run_times": ["one route's r²SCAN+rVV10 relaxations and elastic bands in our DFT code, with starts and steps from PET-MAD (96 atoms): 584 s on 8 vCPUs (Intel Xeon).", "a search for paths with PET-MAD, and its r²SCAN+rVV10 saddles in our DFT code, 2 runs (96 atoms): 3,108 to 4,359 s each on 16 vCPUs (AMD EPYC, Intel Xeon).", "r²SCAN+rVV10 single points in our DFT code, with a search for lower electronic states and Bader charges (96 atoms): 1,318 s on 8 vCPUs (Intel Xeon).", "the phases, bands and saddle relaxed again in r²SCAN, in our DFT code, with steps from PET-MAD (96 atoms): 1,064 s on 8 vCPUs (Intel Xeon).", "r²SCAN single points in our DFT code, with a search for lower electronic states (96 atoms): 1,413 s on 8 vCPUs (AMD EPYC 9755).", "the phases, bands and saddle relaxed again in PBEsol, in our DFT code, with steps from PET-MAD (96 atoms): 680 s on 8 vCPUs (Intel Xeon).", "PBEsol single points in our DFT code, with a search for lower electronic states (96 atoms): 1,123 s on 8 vCPUs (Intel Xeon).", "the phases, bands and saddle relaxed again in LDA, in our DFT code, with steps from PET-MAD (96 atoms): 929 s on 8 vCPUs (Intel Xeon).", "LDA single points in our DFT code, with a search for lower electronic states (96 atoms): 1,186 s on 8 vCPUs (Intel Xeon).", "HSE06 single points in our DFT code, with a search for lower electronic states (96 atoms): 9,995 s on 16 vCPUs (Intel Xeon).", "r²SCAN+rVV10 single points in our DFT code, with a search for lower electronic states and Berry phases (96 atoms): 219 s on 8 vCPUs (Intel Xeon).", "r²SCAN single points in our DFT code, with a search for lower electronic states and Berry phases (96 atoms): 347 s on 8 vCPUs (Intel Xeon).", "PBEsol single points in our DFT code, with a search for lower electronic states and Berry phases (96 atoms): 188 s on 8 vCPUs (Intel Xeon).", "LDA single points in our DFT code, with a search for lower electronic states and Berry phases (96 atoms): 239 s on 8 vCPUs (Intel Xeon)."]}